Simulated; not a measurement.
{"formula": "NpIBr6", "space_group": "C2/m", "property": "Mössbauer parameters", "of": {"nucleus": "237Np"}, "method": {"name": "r²SCAN+rVV10", "program": "dft", "known_error": "In our tests its isomer shifts missed 6 measured ones by 6 mm/s on average, of a range of 92."}, "notes": ["The parameters are for atoms at rest. They are calculated with harder PAW data than usual. Velocities are for the γ ray of 59.54 keV. The coupling is eQVzz, for the ground level's tabulated quadrupole moment Q of +3886 mb (Stone, IAEA, INDC(NDS)-0833, 2021).", "The isomer shift is against NpAl₂, from the density at the nucleus by a straight line that is fitted to the measured shifts of 6 sites. So few sites, of which only one is in a metal, make the known error itself unsure. The one of Np(VI) was missed by 16 mm/s when it was left out of the fit. We haven't compared this nucleus's calculated couplings with measured ones.", "Spin–orbit coupling is left out, which can move the gradients at and beside Np and I. In our tests it moved some heavy elements' by next to nothing, and Bi's in Bi₂Se₃ by over half.", "The gradients are those of the magnetic state, whose order, uneven filling of the orbitals or slight distortion can give a site a gradient or an asymmetry that the structure's symmetry forbids.", "The remaining notes are on the crystal's structure and ground state.", "A partly filled 5f shell has several states in r²SCAN, and a calculation can end in one that is up to 0.1 eV per atom above the lowest, with another gap and another ranking of the magnetic orders.", "The ground state's moments on neptunium are the spins alone, without the orbital moments that spin–orbit coupling brings. The real moments on neptunium, and their order, may be quite different, or they may vanish.", "r²SCAN puts the filled 5f levels of neptunium too high and the empty ones too low, so the real gap may be much wider than r²SCAN's, as it was by 1.5 to 2 eV in our tests of three dioxides.", "With spin–orbit coupling a gap in r²SCAN+rVV10 is usually too narrow, so it needn't be nearer the real one than the gap without.", "r²SCAN+rVV10 can choose the wrong magnetic order, or give one to a crystal that really has none."], "values": {"sites": {"Np": {"isomer_shift_mm_per_s": -18, "quadrupole_coupling_mm_per_s": null}}}, "structure": {"cell": {"a": 6.926, "b": 11.285, "c": 8.528, "beta": 109.75}, "sites": [["Np", "2a", 0, 0, 0], ["I", "2d", 0, 0.5, 0.5], ["Br", "4i", 0.4285, 0, 0.1683], ["Br", "8j", 0.0473, 0.1637, 0.7968]], "relaxed_in": "r²SCAN+rVV10", "starting_structure": "a calculated one from the Alexandria database"}, "ground_state": {"method": "r²SCAN+rVV10", "program": "dft", "energy_above_hull_meV_per_atom": 62, "magnetic_order": "antiferromagnetic"}, "notes_on_the_results": {"notes": ["At Np the calculation gives a quadrupole coupling eQVzz of +28.17 mm/s, from Vzz = +14.4 towards a neighbouring Br and η = 0.93, with Vzz in 10²¹ V/m².", "No quadrupole coupling is given as a value, since the f shell may be partly filled, and this calculation can't be relied on for which of its orbitals are filled.", "No hyperfine field is given, since at Np it usually comes mostly from the 5f electrons' orbital moment, which needs spin–orbit coupling."]}, "run_times": {"this_property": ["r²SCAN+rVV10 single point with electric field gradients, with its SCF unconverged (16 atoms, 72 k-points, spin-polarised, 800 eV cutoff): 19 min on 16 vCPUs (Intel Xeon).", "r²SCAN+rVV10 single point with electric field gradients (16 atoms, 72 k-points, spin-polarised, 800 eV cutoff): 3.7 min on 16 vCPUs (Intel Xeon).", "Together these used 6.1 vCPU-hours."]}}